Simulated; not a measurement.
{"formula": "Sb4As3", "space_group": "R-3m", "property": "Mössbauer parameters", "of": {"nucleus": "121Sb"}, "method": {"name": "r²SCAN+rVV10", "program": "dft", "known_error": "In our tests its isomer shifts missed 16 measured ones by 0.5 mm/s on average, and its quadrupole couplings missed 83 measured ones of various elements, three of them Sb's, by 10% in the median."}, "notes": ["The parameters are for atoms at rest. Velocities are for the γ ray of 37.13 keV. The coupling is eQVzz, for the ground level's tabulated quadrupole moment Q of −543 mb (Stone, IAEA, INDC(NDS)-0833, 2021). A site's number counts its element's sites in the structure's order.", "The isomer shift is against InSb, from the density at the nucleus by a straight line that is fitted to the measured shifts of 16 sites. In our tests that line put InSb itself at +0.47 mm/s, and not at zero. How well it ranks similar crystals hasn't been tested.", "Spin–orbit coupling is left out, which can move the gradients at and beside Sb. In our tests it moved some heavy elements' by next to nothing, and Bi's in Bi₂Se₃ by over half."], "structure": {"cell": {"a": 4.092, "c": 77.257}, "sites": [["Sb", "6c", 0, 0, 0.0316], ["Sb", "6c", 0, 0, 0.1771], ["Sb", "6c", 0, 0, 0.2549], ["Sb", "6c", 0, 0, 0.4581], ["As", "6c", 0, 0, 0.1071], ["As", "6c", 0, 0, 0.3194], ["As", "6c", 0, 0, 0.3941]], "relaxed_in": "r²SCAN+rVV10", "starting_structure": "a calculated one, made by putting other elements into a structure from the Materials Project or the Crystallography Open Database and relaxing it with the learned potential PET-OMat"}, "values": {"sites": {"Sb1": {"isomer_shift_mm_per_s": -2.93, "quadrupole_coupling_mm_per_s": 4.36, "Vzz_1e21_V_per_m2": -9.94, "asymmetry": 0, "Vzz_axis": "along c"}, "Sb2": {"isomer_shift_mm_per_s": -2.45, "quadrupole_coupling_mm_per_s": 1.11, "Vzz_1e21_V_per_m2": -2.53, "asymmetry": 0, "Vzz_axis": "along c"}, "Sb3": {"isomer_shift_mm_per_s": -3.01, "quadrupole_coupling_mm_per_s": 4.32, "Vzz_1e21_V_per_m2": -9.86, "asymmetry": 0, "Vzz_axis": "along c"}, "Sb4": {"isomer_shift_mm_per_s": -2.88, "quadrupole_coupling_mm_per_s": 3.95, "Vzz_1e21_V_per_m2": -9.0, "asymmetry": 0, "Vzz_axis": "along c"}}, "mean_isomer_shift_mm_per_s": -2.82}, "ground_state": {"method": "r²SCAN+rVV10", "program": "dft", "energy_above_hull_meV_per_atom": 18, "magnetic_order": "none"}, "notes_on_the_results": {"notes": ["By Löwdin's projections, Sb1's valence shell holds 1.77 s and 2.95 p electrons, of which the p orbital along the axis of Vzz holds 1.07 electrons, and the two across it 0.94 each on average; Sb3's valence shell holds 1.77 s and 2.95 p electrons, of which the p orbital along the axis of Vzz holds 1.07 electrons, and the two across it 0.94 each on average; Sb4's valence shell holds 1.77 s and 3.01 p electrons, of which the p orbital along the axis of Vzz holds 1.09 electrons, and the two across it 0.96 each on average. These counts move charge from anions to cations, so they compare only between sites with like neighbours, and to about 0.03 electron. In our tests an imbalance of under 0.2 electron followed the gradient poorly. In a few test crystals an s electron was worth about −19 mm/s of shift, and a p electron +1."]}, "run_times": {"this_property": ["r²SCAN+rVV10 single point with electric field gradients, 2 runs (14 atoms): 15 s (361 k-points) and 20 s (512 k-points) on 16 vCPUs (AMD EPYC).", "r²SCAN+rVV10 single point (14 atoms, 361 k-points): 25 s on 16 vCPUs (AMD EPYC).", "Together these used 16 vCPU-minutes."]}}